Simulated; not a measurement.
{"property": "binding of a point defect to a dislocation", "host": "SiC", "host_structure": "zinc-blende", "dislocation": "90° Shockley partial", "burgers_vector": "1/6⟨112⟩, 1.78 Å long", "line": "⟨110⟩", "glide_plane": "{111}", "core": "Si core", "form": "glide set, with the double-period reconstruction", "defect": "interstitial C", "series": ["Interstitials at the 90° Shockley partial (Si core; double period) in 3C-SiC, by defect", "Interstitial C at the dislocations of 3C-SiC, by dislocation"], "definition": "The defect's energy in the perfect crystal less that at its best place found at the core, each over the same cell without it, so that a positive value means attraction. The defect is defined by the atoms added and removed, and may take any shape. The main value has the Fermi level at the middle of each method's own gap, and on each side the charge that HSE06 makes stable there, among those found. The cores' own bands keep their filling.", "cell": "A periodic cell of 576 atoms, 12.3 Å long along the line, has two straight dislocations of opposite sign, joined by a ribbon of intrinsic stacking fault. Each lies 15 Å from the nearest other, and the cell was strained to cancel its mean stress, except along the line. The two cores are chemically unlike. One dislocation takes the defect.", "method": "Plane-wave PAW DFT in our DFT code, at 0 K, with no vibrations or spin–orbit coupling. Every run has a cutoff of 330 eV (the middle of its fade, and below the program's default for many elements) and Gaussian smearing of 0.01 eV. r²SCAN relaxed the structures, at its own lattice. The values in HSE06 and a dielectric-dependent r²SCAN hybrid (15.3% exact exchange, which is 1/ε∞ in r²SCAN) are single points on those. Each supercell's energy follows our DFT code's search for lower electronic states, magnetic ones included. The reference is a perfect supercell of 576 atoms with the same length along the line. Forces are under 0.02 eV/Å, at the k-point (¼, ¼, ¼). Charged cells have Kumagai and Oba's correction, with r²SCAN's static permittivity (a mean of 9.8), and the two cells are aligned by the potential at the atoms farthest from the cores. A charge counts only where our own test finds its carriers bound to the defect, and not spread through the cell or along a core. A carrier that only a hybrid's own relaxation would trap is missed.", "search": "At the core the learned potential PET-MAD made 96 relaxations, from unlike hollows and other places and from random leaps. At each charge of the main search another learned potential relaxed 76 starts. In 224 more in all, the interstitial had changed places with a near atom. DFT relaxed 30 structures: the lowest of those, and at other charges its own lowest and some with a bond opened. The perfect crystal was searched likewise, with 10 in DFT.", "known_errors": "This kind of calculation missed its small check against measurements. In Si, r²SCAN binds neutral O 44% and neutral B 90% more strongly than measured, and neutral Au 53% more weakly, though measurements average over sites. A weaker check of sites, mostly against images of nitride alloys, passed with 9 of 10: in eight cases in GaN, AlN and diamond (four from one experiment) r²SCAN puts the solute on the observed side of the core, as its size alone would, and in GaN it picks the dislocation that gathers more Al, but not the one that gathers more Mg. Binding energies in other hosts, and the charge levels, are unchecked. In 15 repeats, a cell with 1.8 times the atoms changed r²SCAN's binding by 0.025 eV (3%) on average, and by up to 0.08 eV (20%) for a charged dopant in GaAs. In 5, a longer line changed it by 0.016 eV (1%) on average. In 29 random cases, two searches from different seeds, one twice as wide and neither with exchanges of atoms, gave main values within 0.05 eV in 25. For a vacancy and an interstitial in SiC they differed by 0.6 and 0.7 eV (19 and 66%). In 6 cases the energy at some charge differed by over 0.1 eV, so the other charges and the levels are less sure. On 67 bindings in 14 semiconductors, r²SCAN in VASP differed by 0.024 eV (2%) on average, and at most by 0.18 eV (43%), for Cu in InP. That leaves out five in which VASP ended in another spin state, and those in which it gave no value. In 58 tests of r²SCAN, PBEsol and RPBE on small cells, these settings gave forces within 0.5% of those at 600 eV with the default cores.", "charge": {"at_the_core": 1, "in_the_perfect_crystal": 1}, "binding_energy_eV": {"r²SCAN": 3.89, "HSE06": 3.87, "dielectric-dependent r²SCAN hybrid": 3.93}, "agreement": "All find attraction. They span 0.06 eV, or 2% of their mean size.", "by_charge": {"+2": {"r²SCAN at the core": "1 Si + 3 C at 0.67–2.01 Å from the defect's middle, 0.0 μB", "r²SCAN in the perfect crystal": "2 C at 0.62–0.65 Å from the defect's middle, 0.0 μB", "binding_eV": {"r²SCAN": 3.67, "HSE06": 3.73}}, "+1": {"r²SCAN at the core": "2 C + 1 Si at 0.89–1.68 Å from the defect's middle, 1.0 μB", "r²SCAN in the perfect crystal": "2 C at 0.65–0.67 Å from the defect's middle, 1.0 μB", "binding_eV": {"r²SCAN": 3.89, "HSE06": 3.87}}, "0": {"r²SCAN at the core": "2 C + 1 Si at 0.96–1.80 Å from the defect's middle, 0.0 μB", "r²SCAN in the perfect crystal": "2 C at 0.69 Å from the defect's middle, 2.0 μB", "binding_eV": {"r²SCAN": 4.1, "HSE06": 4.14}}, "−1": {"r²SCAN at the core": "1 Si + 3 C at 0.92–1.94 Å from the defect's middle, 1.0 μB", "r²SCAN in the perfect crystal": "not calculated"}, "−2": {"r²SCAN at the core": "1 Si + 3 C at 0.96–2.02 Å from the defect's middle, 0.0 μB, but not stable while the clean core is neutral, so the core itself may hold these carriers", "r²SCAN in the perfect crystal": "leaves electrons in a band"}}, "charge_levels": {"about": "Transitions between the charges that count, in eV above the perfect crystal's valence edge, so with no shallow, hydrogen-like ones. HSE06 has only the charges that r²SCAN makes stable in or near its gap, at the core or in the crystal. The core's are given only within the window in which the clean core stays neutral, as judged by the clean array's bands and by opening a bond to trap two carriers.", "r²SCAN": {"crystal's_gap": 1.72, "in_the_perfect_crystal": {"+2/+1": 0.69, "+1/0": 1.31}, "window": [0.52, 1.72], "at_the_core": {"+1/0": 1.09, "0/−1": 1.54}, "binding_eV_with_the_Fermi_level_at_the_window's_ends": [3.72, 4.28]}, "HSE06": {"crystal's_gap": 2.23, "in_the_perfect_crystal": {"+2/+1": 1.03, "+1/0": 1.74}, "window": [0.64, 2.23], "at_the_core": {"+2/+1": 0.89, "+1/0": 1.46, "0/−1": 1.97}, "binding_eV_with_the_Fermi_level_at_the_window's_ends": [3.73, 4.4]}}, "by_place": {"about": "r²SCAN's binding at each unlike place that it relaxed, with the charge 0 there and in the perfect crystal.", "columns": ["x from the core's middle (Å)", "y", "the clean site's volume (% over the crystal's)", "nearest atoms", "binding (eV)"], "rows": [[0.0, 0.1, 5.4, "2 C + 1 Si at 0.96–1.80 Å from the defect's middle, with 0 μB, for 2 in the crystal", 4.1], [-0.3, 0.2, 4.8, "1 Si + 3 C at 0.85–2.01 Å from the defect's middle, with 0 μB, for 2 in the crystal", 3.96], [-0.6, 0.6, 3.4, "1 Si + 2 C at 0.53–1.78 Å from the defect's middle, with 0 μB, for 2 in the crystal", 3.85], [-0.6, 0.2, 6.9, "2 C + 3 Si at 0.65–2.04 Å from the defect's middle, with 0 μB, for 2 in the crystal", 3.84], [0.0, 0.5, 3.5, "1 Si + 2 C at 0.58–1.59 Å from the defect's middle, with 0 μB, for 2 in the crystal", 3.83], [-0.1, 0.3, 7.8, "2 C + 1 Si at 0.88–1.73 Å from the defect's middle, with 0 μB, for 2 in the crystal", 3.78], [0.3, 0.0, 8.2, "a central C with 1 C + 3 Si at 1.53–1.90 Å, with 0 μB, for 2 in the crystal", 3.66]]}, "structures_in_r²SCAN": {"about": "Of the main states. Atoms are given in Å from the middle of the defect, with z along the line, and at the core y normal to {111}. The crystal's nearest neighbours are 1.89 Å apart. An interstitial's clean site is the six nearest atoms of the clean cell.", "clean_core": {"period_ang": 6.16, "in_6.16_ang_of_line": {"rings_of_3_4_5_or_7_atoms": {"5": 4, "7": 8}, "atoms_without_their_four_usual_neighbours": {"Si bonded to 3 C and 1 Si": 4}}, "shortest_and_longest_bonds_ang": {"Si–C": [1.84, 2.04], "Si–Si": [2.34, 2.34]}, "least_and_greatest_bond_angle_deg": [94, 134]}, "at_the_core": {"ang_from_the_core's_middle": 0.3, "side": "level with its middle", "clean_site's_Voronoi_volume_percent_over_the_crystal's": 5.4, "electron's_potential_energy_at_the_clean_site_over_the_far_atoms'_eV": -0.03, "nearest_atoms": "2 C + 1 Si at 0.89–1.68 Å from the defect's middle", "host_atoms_that_moved_over_0.3_bonds": 3, "moment_added_to_the_cell_muB": 1.0, "charge_correction_eV": 0.09, "atoms": ["C 0.45 0.02 0.77", "Si 0.22 0.61 -0.95", "C -0.82 -0.28 1.44", "C -0.81 -0.24 -2.19", "C -0.20 2.37 -0.49", "Si -0.35 -2.14 1.20", "Si 2.21 0.47 1.17", "C 0.63 -2.62 -0.40", "Si -2.59 0.40 1.10", "Si -0.39 -2.09 -1.97", "Si 2.33 0.57 -1.84", "C 3.07 -0.23 -0.33", "Si -0.52 0.55 3.03", "Si -1.07 2.92 1.10", "Si -2.59 0.38 -2.01", "Si 2.61 -2.08 -0.37"]}, "in_the_perfect_crystal": {"nearest_atoms": "2 C at 0.65–0.67 Å from the defect's middle", "host_atoms_that_moved_over_0.3_bonds": 1, "moment_added_to_the_cell_muB": 1.0, "charge_correction_eV": 0.1, "atoms": ["C 0.53 -0.37 0.00", "C -0.54 0.38 0.00", "Si 0.08 -2.14 -0.05", "Si 2.05 0.64 0.06", "Si -1.05 0.81 1.70", "Si -1.11 0.72 -1.70", "C -1.76 -2.50 -0.02", "C 1.77 2.49 0.02", "C -0.01 0.03 3.06", "C -0.03 0.00 -3.06", "C 0.92 -2.56 1.56", "C 2.72 -0.01 -1.56", "C -0.93 2.57 -1.56", "C -2.74 0.02 1.56", "C 0.93 -2.61 -1.62", "C 2.77 -0.01 1.62", "C -0.93 2.64 1.59", "C -2.80 0.00 -1.60"]}}, "run_times": ["r²SCAN relaxation of the host alone in the dipole's cell, with a search for lower electronic states, in our DFT code (576 atoms): 19 s on one H100.", "a search of a defect's sites and shapes, with the learned potential PET-MAD, 2 runs (576 atoms): 367 to 770 s each on 16 vCPUs (AMD EPYC, Intel Xeon).", "r²SCAN relaxation of the defect in the dipole's cell, with a search for lower electronic states, in our DFT code, 30 runs (577 atoms): 19 to 71 s each on one H100.", "relaxations with a learned potential, and not DFT, 16 runs (577 atoms): 7 to 29 s each on one shared H100.", "HSE06 single point of the defect in the dipole's cell, with a search for lower electronic states, in our DFT code, 5 runs (577 atoms): 29 to 30 s each on one H100.", "HSE06 single point of the host alone in the dipole's cell, with a search for lower electronic states, in our DFT code (576 atoms): 29 s on one H100.", "r²SCAN relaxation of carriers that the clean core traps, in the dipole's cell, with a search for lower electronic states, in our DFT code, 2 runs (576 atoms): 20 to 21 s each on one H100.", "HSE06 single point of carriers that the clean core traps, in the dipole's cell, with a search for lower electronic states, in our DFT code (576 atoms): 29 s on one H100.", "dielectric-dependent r²SCAN hybrid single point of the defect in the dipole's cell, with a search for lower electronic states, in our DFT code (577 atoms): 38 s on one H100.", "dielectric-dependent r²SCAN hybrid single point of the host alone in the dipole's cell, with a search for lower electronic states, in our DFT code (576 atoms): 43 s on one H100.", "r²SCAN relaxation of the host alone in the perfect supercell, with a search for lower electronic states, in our DFT code (576 atoms): 245 s on 16 vCPUs (AMD EPYC).", "r²SCAN relaxation of the defect in the perfect supercell, with a search for lower electronic states, in our DFT code, 10 runs (577 atoms): 18 to 110 s each on one H100.", "HSE06 single point of the defect in the perfect supercell, with a search for lower electronic states, in our DFT code, 3 runs (577 atoms): 29 to 35 s each on one H100.", "HSE06 single point of the host alone in the perfect supercell, with a search for lower electronic states, in our DFT code (576 atoms): 29 s on one H200.", "dielectric-dependent r²SCAN hybrid single point of the defect in the perfect supercell, with a search for lower electronic states, in our DFT code (577 atoms): 46 s on one H100.", "dielectric-dependent r²SCAN hybrid single point of the host alone in the perfect supercell, with a search for lower electronic states, in our DFT code (576 atoms): 36 s on one H200."]}